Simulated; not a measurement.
{"material": "amorphous SiO₂/largely crystalline HfO₂ with an oxide layer of 75% Ge and 25% Gd", "family": "dipole layers between amorphous silica and largely crystalline hafnia", "design": {"dopant": "Gd", "codopant": "Ge", "share": 75}, "added_cations_1e14_per_cm2": {"Gd": 1.81, "Ge": 5.44}, "method": "Learned potentials made this structure. NEP89 quenched the two films, and PET-MAD relaxed them, and then, with every mass set to 25 u, melted the middle of the stack at 5000 K, held it at 3200 K for 4.5 ps, cooled it to 1400 K in 9 ps and then to 100 K, and relaxed it. r²SCAN in VASP at 420 eV (PAW, Γ point, dipole correction) then relaxed it for up to 12 steps, towards 0.12 eV/Å. Atoms tagged 0 stayed where the potentials put them, and those tagged 2 moved as one body. A threshold shift is the vacuum step of a blank, which is the same stack with a layer of HfO₂, less this stack's. The learned potential is poor for open 4f shells, so it melted Y in place of Gd, and only the DFT relaxation tells the two apart. There Gd is trivalent, with its 4f electrons held in the core, so their levels are left out of the gap. Our DFT code has no PAW file of Eu, Gd or Yb with 4f in the core, so VASP calculated these cells. The undoped ones are our DFT code's.", "check_against_measurements": "This method missed its check: for six elements, differences between mean shifts were 0.32 V off, where 0.25 was allowed and predicting no change gives 0.44. That supports a large change's direction, and not its size. The other quantities are unchecked. Measured with Gd alone, in other stacks: about −0.35 V from a cap of unknown dose, though +0.11 V without the gate's silicon overlayer (Caraveo-Frescas et al., Applied Physics Letters, 2012). No measured shift was compared for Ge.", "limits": "There is no silicon channel, gate metal or fixed charge, and the layer was put at the interface by hand. The potentials have no explicit long-range electrostatics. PET-MAD's energies favour large dipoles more than r²SCAN's do, so it probably exaggerates differences between layers. The slab's free faces can set its gap. The melt's height is fixed by an assumed volume for each oxide, which the added thickness mostly repeats.", "note": "This is one small glass. Its step scatters from glass to glass by 0.6 to 1.2 V, depending on the layer, so only the mean of many is a prediction. A state's shares are of its weight inside VASP's PAW spheres, and another division would give other shares.", "zero_of_the_shifts": "The blank only adds HfO₂ to HfO₂, which should shift nothing, yet its vacuum step lies 0.26 ± 0.05 V from that of the stack with no layer, for an unknown cause. So the zero of these shifts is unsure by about that much, and those from the blank were mostly more negative than the measured ones. This layer's mean shift is negative from the blank and positive from the stack with no layer, so the calculation doesn't show which way it moves a threshold.", "threshold_shift_of_all_cells_V": {"mean": -0.176, "standard_error": 0.08, "cells": 125, "mean_from_the_stack_with_no_layer": 0.092}, "r2SCAN": {"vacuum_step_hafnia_less_silica_eV": -2.277, "slab_gap_eV": 3.897, "highest_filled_state_shares": {"O": 0.99, "Si": 0.01, "Hf": 0.0, "Ge": 0.0, "Gd": 0.01}, "lowest_empty_state_shares": {"O": 0.37, "Si": 0.01, "Hf": 0.32, "Ge": 0.28, "Gd": 0.02}, "threshold_shift_V": 1.011, "largest_force_left_eV_per_angstrom": 0.097, "dopants": {"Gd": {"effective_coordination_number": 6.24, "oxygen_bond_angstrom": 2.339, "share_of_its_oxygens_on_Si": 0.38, "share_of_its_oxygens_on_Hf": 0.54}, "Ge": {"effective_coordination_number": 4.36, "oxygen_bond_angstrom": 1.799, "share_of_its_oxygens_on_Si": 0.35, "share_of_its_oxygens_on_Hf": 0.57}}, "Si_O_Si_bridges": 43, "oxygens_on_one_Si": 12, "O_O_bonds": 0}, "structure_from_the_learned_potentials": {"cell_angstrom": [10.5, 10.5, 29.0], "elements": "O O Si O O O O O O Si Si O Si Si Si O O O Si O O O Si O O O Si Si O O Si O O O Si O Si O O Si O O O O O Si O Si O Si Si O O Si Si Si O O O O O Si O O O O Si Si O O O O Hf O O Hf Hf O O Hf O O O Hf O O O O O O O O O Hf O O O Hf Hf O O Hf O Hf O O Hf O Hf O Hf O O O Hf O Hf Hf O O O O O Hf Hf O Hf Hf Hf Hf O O O O O O Hf O O O O Hf O O O O O Ge O Ge O O Ge Ge O O O O O O O O O Gd Ge Ge Gd", "tags": "01111011100000101111101111100001011011100010001001100011011011101101010121122121111122211211222211222111122221212111122222112112111111221122222211111111111111111111111", "positions_angstrom": [[4.499, 5.243, 8.057], [2.103, 2.356, 9.482], [0.168, 3.135, 15.169], [7.89, 9.886, 14.4], [1.152, 0.392, 10.783], [5.368, 9.921, 7.886], [6.359, 4.203, 13.425], [8.976, 10.184, 10.956], [10.47, 8.199, 11.133], [0.792, 3.009, 8.707], [7.914, 2.068, 6.433], [8.447, 5.785, 8.566], [2.76, 0.124, 5.692], [0.438, 2.083, 5.922], [7.597, 6.93, 9.478], [2.792, 8.955, 5.279], [1.429, 8.449, 14.103], [8.379, 8.36, 9.043], [9.81, 5.489, 15.384], [5.741, 4.544, 10.682], [9.527, 7.701, 13.55], [0.823, 3.657, 5.538], [2.555, 0.928, 10.188], [3.727, 1.438, 11.227], [6.011, 0.927, 9.866], [9.901, 1.994, 11.943], [2.023, 5.364, 11.74], [3.788, 9.513, 8.08], [1.086, 4.467, 7.988], [6.609, 2.054, 5.428], [2.963, 7.455, 6.11], [5.951, 6.738, 9.481], [4.731, 3.863, 5.802], [2.112, 8.706, 16.549], [4.795, 5.52, 9.711], [4.02, 1.155, 5.274], [0.421, 8.078, 12.737], [0.671, 6.301, 15.765], [5.565, 10.328, 12.242], [8.201, 5.135, 7.109], [9.337, 1.757, 5.679], [6.716, 5.608, 6.54], [0.67, 4.448, 11.346], [8.079, 3.522, 7.137], [2.84, 0.066, 7.312], [6.01, 0.874, 8.302], [10.203, 4.428, 14.165], [5.057, 2.26, 5.96], [9.622, 5.495, 6.339], [9.835, 3.455, 11.189], [5.781, 3.183, 14.592], [3.342, 8.028, 7.587], [1.396, 0.926, 5.232], [5.08, 5.308, 6.527], [10.284, 0.427, 11.661], [6.692, 3.835, 11.835], [7.493, 1.018, 7.623], [2.764, 4.556, 12.965], [5.936, 3.786, 16.082], [1.676, 6.366, 6.127], [3.302, 5.588, 10.552], [5.323, 1.105, 11.3], [9.952, 3.086, 9.596], [4.261, 6.503, 5.729], [3.304, 10.072, 9.567], [8.539, 6.46, 15.552], [0.707, 5.04, 6.476], [8.985, 8.576, 10.589], [0.707, 1.94, 7.504], [1.468, 6.754, 12.367], [5.08, 1.998, 7.573], [6.214, 2.302, 11.886], [9.21, 4.728, 22.229], [6.471, 1.672, 14.59], [3.694, 10.08, 18.153], [3.959, 2.141, 23.334], [7.459, 2.142, 23.336], [4.909, 7.669, 17.155], [5.708, 6.09, 23.709], [5.893, 8.992, 18.293], [2.157, 10.231, 20.084], [5.699, 10.26, 20.004], [9.252, 5.013, 20.085], [5.911, 10.094, 14.127], [0.455, 8.864, 21.953], [9.212, 3.286, 23.758], [3.958, 8.863, 21.95], [7.54, 7.846, 18.086], [4.065, 2.126, 17.701], [3.963, 6.142, 21.751], [9.904, 1.716, 15.549], [0.492, 7.91, 18.376], [7.453, 8.862, 21.951], [9.203, 9.976, 22.236], [7.457, 6.144, 21.751], [9.204, 0.842, 23.709], [2.233, 5.074, 20.078], [9.256, 8.942, 18.411], [5.706, 9.98, 22.239], [7.463, 3.613, 21.943], [2.208, 3.283, 23.752], [0.496, 1.158, 19.618], [3.49, 6.512, 15.145], [5.82, 3.742, 18.092], [2.332, 2.33, 19.702], [0.459, 6.144, 21.749], [5.711, 4.73, 22.227], [5.707, 0.845, 23.715], [0.456, 7.387, 23.339], [9.281, 10.253, 20.045], [3.957, 7.388, 23.339], [2.714, 0.801, 15.609], [9.203, 8.532, 23.763], [7.48, 4.973, 18.191], [0.455, 6.388, 19.689], [0.646, 10.342, 18.042], [7.428, 6.399, 19.621], [0.457, 2.14, 23.333], [2.206, 6.088, 23.705], [3.961, 3.612, 21.941], [2.207, 0.841, 23.706], [0.455, 0.893, 21.75], [9.166, 7.49, 19.919], [7.483, 1.207, 19.641], [7.453, 7.387, 23.34], [5.734, 4.986, 20.056], [2.104, 3.764, 18.204], [2.206, 9.975, 22.234], [9.246, 3.773, 18.413], [4.032, 6.198, 19.63], [2.683, 7.644, 19.295], [9.194, 2.292, 19.895], [3.96, 4.78, 18.118], [0.429, 2.538, 18.103], [3.965, 0.893, 21.752], [2.207, 8.531, 23.762], [3.964, 1.094, 19.664], [1.73, 3.677, 15.913], [7.454, 0.893, 21.752], [0.459, 3.613, 21.939], [5.704, 8.534, 23.768], [2.211, 4.727, 22.227], [9.207, 6.09, 23.707], [5.71, 3.288, 23.754], [0.168, 10.034, 12.979], [5.624, 10.492, 16.433], [4.196, 2.792, 14.404], [4.832, 7.662, 15.423], [5.63, 7.53, 19.717], [3.996, 0.654, 16.675], [9.614, 4.122, 16.35], [5.703, 2.293, 19.643], [1.967, 7.373, 15.384], [2.589, 3.383, 14.242], [7.597, 10.348, 18.116], [0.523, 5.043, 18.242], [8.304, 4.02, 11.506], [7.617, 2.435, 17.881], [9.355, 9.138, 16.24], [8.035, 7.254, 11.053], [4.244, 9.093, 14.601], [1.198, 2.331, 14.001], [6.491, 7.992, 14.756], [7.953, 0.939, 16.138], [1.978, 9.039, 18.37], [8.459, 8.174, 14.912], [0.835, 10.418, 15.155]]}, "structure_after_r2SCAN": {"cell_angstrom": [10.5, 10.5, 29.0], "elements": "O O Si O O O O O O Si Si O Si Si Si O O O Si O O O Si O O O Si Si O O Si O O O Si O Si O O Si O O O O O Si O Si O Si Si O O Si Si Si O O O O O Si O O O O Si Si O O O O Hf O O Hf Hf O O Hf O O O Hf O O O O O O O O O Hf O O O Hf Hf O O Hf O Hf O O Hf O Hf O Hf O O O Hf O Hf Hf O O O O O Hf Hf O Hf Hf Hf Hf O O O O O O Hf O O O O Hf O O O O O Ge O Ge O O Ge Ge O O O O O O O O O Gd Ge Ge Gd", "tags": "01111011100000101111101111100001011011100010001001100011011011101101010121122121111122211211222211222111122221212111122222112112111111221122222211111111111111111111111", "positions_angstrom": [[4.499, 5.243, 8.057], [2.161, 2.406, 9.444], [0.622, 3.065, 14.942], [8.28, 9.766, 14.143], [1.198, 0.441, 10.683], [5.368, 9.921, 7.886], [6.691, 4.26, 13.325], [9.082, 10.156, 10.961], [10.659, 8.2, 10.935], [0.792, 3.009, 8.707], [7.914, 2.068, 6.433], [8.447, 5.785, 8.566], [2.76, 0.124, 5.692], [0.438, 2.083, 5.922], [7.664, 6.98, 9.434], [2.792, 8.955, 5.279], [1.85, 8.41, 13.809], [8.484, 8.377, 8.971], [10.268, 5.428, 15.128], [5.929, 4.628, 10.594], [9.895, 7.544, 13.36], [0.823, 3.657, 5.538], [2.616, 0.985, 10.147], [3.774, 1.487, 11.216], [6.049, 0.967, 9.856], [10.012, 1.971, 11.997], [2.214, 5.296, 11.584], [3.788, 9.513, 8.08], [1.086, 4.467, 7.988], [6.609, 2.054, 5.428], [2.963, 7.455, 6.11], [6.017, 6.817, 9.415], [4.731, 3.863, 5.802], [2.644, 8.601, 16.26], [4.914, 5.556, 9.645], [4.02, 1.155, 5.274], [0.712, 8.049, 12.515], [1.145, 6.235, 15.442], [5.671, 10.391, 12.191], [8.201, 5.135, 7.109], [9.337, 1.757, 5.679], [6.716, 5.608, 6.54], [0.855, 4.367, 11.241], [8.079, 3.522, 7.137], [2.84, 0.066, 7.312], [6.01, 0.874, 8.302], [10.596, 4.329, 13.92], [5.057, 2.26, 5.96], [9.622, 5.495, 6.339], [9.98, 3.418, 11.192], [6.201, 3.112, 14.395], [3.342, 8.028, 7.587], [1.396, 0.926, 5.232], [5.08, 5.308, 6.527], [10.394, 0.414, 11.633], [6.867, 3.894, 11.723], [7.493, 1.018, 7.623], [3.035, 4.535, 12.786], [6.475, 3.664, 15.883], [1.676, 6.366, 6.127], [3.447, 5.577, 10.446], [5.374, 1.176, 11.284], [9.98, 2.999, 9.615], [4.261, 6.503, 5.729], [3.354, 10.105, 9.568], [9.005, 6.377, 15.408], [0.707, 5.04, 6.476], [9.135, 8.578, 10.496], [0.707, 1.94, 7.504], [1.677, 6.708, 12.135], [5.08, 1.998, 7.573], [6.255, 2.405, 11.821], [9.824, 4.647, 21.888], [6.856, 1.585, 14.351], [4.261, 9.958, 17.865], [4.573, 2.06, 22.994], [8.073, 2.061, 22.996], [5.426, 7.485, 16.978], [6.322, 6.009, 23.369], [6.451, 8.886, 18.021], [2.733, 10.125, 19.76], [6.278, 10.161, 19.695], [9.867, 4.933, 19.784], [6.305, 9.951, 13.941], [1.069, 8.784, 21.612], [9.826, 3.205, 23.418], [4.572, 8.783, 21.609], [8.088, 7.764, 17.8], [4.674, 1.996, 17.421], [4.577, 6.061, 21.41], [10.38, 1.656, 15.355], [1.052, 7.877, 18.103], [8.067, 8.782, 21.611], [9.817, 9.896, 21.895], [8.071, 6.063, 21.41], [9.818, 0.761, 23.368], [2.843, 4.98, 19.762], [9.801, 8.855, 18.104], [6.32, 9.899, 21.898], [8.077, 3.533, 21.602], [2.822, 3.202, 23.412], [1.083, 1.078, 19.295], [3.939, 6.354, 14.926], [6.414, 3.649, 17.857], [2.928, 2.221, 19.384], [1.073, 6.064, 21.409], [6.325, 4.649, 21.887], [6.322, 0.764, 23.375], [1.07, 7.306, 22.998], [9.885, 10.167, 19.721], [4.571, 7.307, 22.998], [3.29, 0.711, 15.296], [9.817, 8.451, 23.423], [8.072, 4.879, 17.926], [1.077, 6.328, 19.365], [1.238, 10.298, 17.699], [8.019, 6.319, 19.31], [1.071, 2.06, 22.992], [2.821, 6.007, 23.365], [4.575, 3.531, 21.6], [2.821, 0.76, 23.365], [1.069, 0.812, 21.409], [9.748, 7.389, 19.581], [8.072, 1.122, 19.333], [8.068, 7.307, 22.999], [6.318, 4.904, 19.741], [2.68, 3.693, 17.916], [2.821, 9.894, 21.893], [9.832, 3.692, 18.145], [4.625, 6.121, 19.285], [3.21, 7.516, 19.015], [9.787, 2.192, 19.596], [4.544, 4.661, 17.832], [1.017, 2.482, 17.837], [4.579, 0.812, 21.411], [2.821, 8.45, 23.421], [4.552, 1.006, 19.352], [2.196, 3.597, 15.669], [8.068, 0.813, 21.412], [1.073, 3.532, 21.598], [6.318, 8.454, 23.427], [2.825, 4.646, 21.887], [9.821, 6.009, 23.367], [6.324, 3.207, 23.413], [0.397, 9.95, 12.865], [6.156, 10.321, 16.157], [4.616, 2.79, 14.225], [5.305, 7.468, 15.236], [6.219, 7.44, 19.452], [4.54, 0.542, 16.392], [10.139, 4.061, 16.121], [6.282, 2.19, 19.377], [2.443, 7.306, 15.053], [3.008, 3.31, 14.009], [8.139, 10.257, 17.838], [1.126, 4.982, 17.945], [8.474, 4.034, 11.434], [8.182, 2.363, 17.642], [9.826, 9.065, 15.977], [8.148, 7.301, 11.003], [4.689, 8.891, 14.421], [1.635, 2.232, 13.774], [6.944, 7.833, 14.551], [8.416, 0.874, 15.834], [2.55, 8.962, 18.081], [8.866, 8.068, 14.703], [1.329, 10.348, 14.972]]}, "run_times": ["melt and quench of 2 cells with the learned potential PET-MAD, 64 runs (167 atoms): 2,115 to 6,260 s each on 4 vCPUs (AMD EPYC, Intel Xeon).", "r²SCAN relaxation in VASP, 127 runs (167 atoms): 898 to 16,058 s each on 16 vCPUs (AMD EPYC, Intel Xeon).", "HSE06 single point in VASP, 4 runs (167 atoms): 1,691 to 2,529 s each on 16 vCPUs (AMD EPYC).", "r²SCAN relaxation in VASP, with no result as it passed its time limit: 24,004 s on 16 vCPUs (AMD EPYC)."]}